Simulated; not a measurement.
{"formula": "Zn3Ga2Sn", "space_group": "C2/m", "property": "optical response and colour of a metal", "method": {"name": "r²SCAN", "program": "dft", "known_error": "In our tests on 21 metals, its reflectance near 633 nm missed the measured one by 4 percentage points in the median, but by 19 to 28 in copper, TiN and AuAl₂, and in an earlier test by 38 in VN."}, "notes": ["The spectrum is that of independent particles, without local fields or spin–orbit coupling. The free electrons' damping isn't calculated, but taken as 0.1 eV. The transitions between bands are smeared by 0.1 eV, and their lifetimes, which would smooth peaks and dips, are left out.", "A reflectance is a flat surface's at normal incidence, and the colour is that of its mirror reflection in daylight. They and ε are means over polarisations. The film is free-standing and has that mean ε, and the sunlight is AM1.5G. The sphere is far smaller than the wavelength, and a value for a range is a mean over photon energy.", "The lowest plasmon is taken as the first energy at which ε₁ rises through zero with an ε₂ under 2, or under 5 if that zero is sharp. The strongest peak of energy loss can lie far higher. Over 8 eV ε₁ often grazes zero, so the plasmon can be many eV wide, and another zero could have counted. Its energy hasn't been tested against measurement.", "The remaining notes are on the crystal's structure and ground state.", "r²SCAN puts grey tin, the reference for Sn, about 0.1 eV per atom too far below white tin, the metal (against the real difference in Mehl et al., arXiv:2010.07168). So a metal's formation energy can be about 0.1 eV too high for each Sn atom, as our fit to measured intermetallics also finds, with a wide scatter. That changes its energy above the hull only where elemental Sn is a competing phase."], "caution": "The crystal's structure or ground state is in some doubt; see the notes after the results.", "structure": {"cell": {"a": 11.819, "b": 3.876, "c": 10.765, "beta": 115.78}, "sites": [["Zn", "4i", 0.049, 0, 0.4064], ["Zn", "4i", 0.2908, 0, 0.5972], ["Zn", "4i", 0.3758, 0, 0.4026], ["Ga", "4i", 0.2094, 0, 0.7891], ["Ga", "4i", 0.5241, 0, 0.7856], ["Sn", "4i", 0.1273, 0, 0.009]], "relaxed_in": "r²SCAN", "starting_structure": "a calculated one from the Alexandria database"}, "values": {"unscreened_plasma_energy_of_free_electrons_eV": 7.17, "least_unscreened_plasma_energy_over_polarisations_eV": 5.98, "polarisation_of_plasmon_and_onset": "in the direction in which the crystal conducts best", "lowest_plasmon_eV": 13.07, "interband_onset_eV": null, "reflectance_percent": {"450 nm": 80, "550 nm": 80, "633 nm": 81, "650 nm": 81}, "permittivity_at_633_nm": {"ε1": -32, "ε2": 28}, "interband_ε2": {"0.5 eV": 195, "0.75 eV": 115, "1 eV": 73, "1.25 eV": 50, "1.5 eV": 42, "2 eV": 26, "3 eV": 12, "5 eV": 2.3}, "plasmonic_quality_−ε1/ε2_at_633_nm": 1.2, "colour_CIELAB": {"L*": 92, "a*": 1, "b*": 0, "C*": 1}, "sunlight_absorbed_by_an_opaque_piece_percent": 17, "daylight_through_a_10_nm_film_percent": 12, "width_of_hyperbolic_range_eV": 0.0, "absorption_of_a_small_sphere_in_water_um2_per_um3": {"400 to 700 nm": 6.2, "700 to 1350 nm": 1.6}, "mean_interband_ε2_from_800_to_2500_nm": 85}, "ground_state": {"method": "r²SCAN", "program": "dft", "energy_above_hull_meV_per_atom": 105, "magnetic_order": "none"}, "notes_on_the_results": {"notes": ["The free electrons' plasma energy is 7.17 eV (8.2 along b, 7.1 at 40° from c and 6.0 at 15° from a). The plasmon is given for light polarised in the direction in which the crystal conducts best. With the transitions between bands, the lowest plasmon lies at 13.07 eV, where that polarisation's ε₁ rises through zero and ε₂, with the free electrons' part, is 0.41.", "For light polarised in the direction in which the crystal conducts best, the ε₂ of the transitions between bands is already over 1 at 0.3 eV, the lowest energy that is looked at, so no onset is given. A clear window, in which it stays under 1 just above the plasmon, is looked for only where the plasmon lies under 5 eV.", "At 633 nm, depending on the polarisation, the reflectance runs from 77 to 84%, a contrast of 7 points.", "The absorption of a small sphere of it in water has no strong, clear peak between 0.5 and 5 eV, but rises to 60 μm² per μm³ by 5 eV. The sphere's plasmon needs ε₁ near −3.5 and a small ε₂.", "The remaining notes are on the crystal's structure and ground state.", "The crystal's relaxation moved far from the starting structure."]}, "run_times": {"this_property": ["r²SCAN single point with independent-particle optics (12 atoms, 288 k-points, 144-point k-mesh for the optics, 144 bands, k·p interpolation between the k-points): 43 s on 16 vCPUs (AMD EPYC)."]}}